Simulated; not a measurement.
{"material": "amorphous SiO₂/largely crystalline HfO₂ with an oxide layer of 50% Dy and 50% Sm", "family": "dipole layers between amorphous silica and largely crystalline hafnia", "design": {"dopant": "Dy", "codopant": "Sm", "share": 50}, "added_cations_1e14_per_cm2": {"Dy": 3.63, "Sm": 3.63}, "method": "Learned potentials made this structure. NEP89 quenched the two films, and PET-MAD relaxed them, and then, with every mass set to 25 u, melted the middle of the stack at 5000 K, held it at 3200 K for 4.5 ps, cooled it to 1400 K in 9 ps and then to 100 K, and relaxed it. r²SCAN in our DFT code at 500 eV (PAW, Γ point, dipole correction) then relaxed it for up to 12 steps, towards 0.12 eV/Å. Atoms tagged 0 stayed where the potentials put them, and those tagged 2 moved as one body. The undoped stacks' and crystalline oxides' values were calculated beforehand in our DFT code, with the same PAW files. A threshold shift is the vacuum step of a blank, which is the same stack with a layer of HfO₂, less this stack's. The learned potential is poor for open 4f shells, so it melted Y in place of Dy, and only the DFT relaxation tells the two apart. There Dy is trivalent, with its 4f electrons held in the core, so their levels are left out of the gap. The learned potential is poor for open 4f shells, so it melted Y in place of Sm, and only the DFT relaxation tells the two apart. There Sm is trivalent, with its 4f electrons held in the core, so their levels are left out of the gap.", "check_against_measurements": "This method missed its check: for six elements, differences between mean shifts were 0.32 V off, where 0.25 was allowed and predicting no change gives 0.44. That supports a large change's direction, and not its size. The other quantities are unchecked. Measured with Dy alone, in other stacks: about −0.25 V from a 1 nm cap, of which an unknown share reached the interface (Van Elshocht et al., Journal of Vacuum Science and Technology B 27, 209, 2009). No measured shift was compared for Sm.", "limits": "There is no silicon channel, gate metal or fixed charge, and the layer was put at the interface by hand. The potentials have no explicit long-range electrostatics. PET-MAD's energies favour large dipoles more than r²SCAN's do, so it probably exaggerates differences between layers. The slab's free faces can set its gap. The melt's height is fixed by an assumed volume for each oxide, which the added thickness mostly repeats.", "note": "This is one small glass. Its step scatters from glass to glass by 0.6 to 1.2 V, depending on the layer, so only the mean of many is a prediction. A state's shares are as our DFT code divides it among the atoms, and another division would give other shares.", "caution": "Some of these results are doubtful; see the notes after them.", "zero_of_the_shifts": "The blank only adds HfO₂ to HfO₂, which should shift nothing, yet its vacuum step lies 0.26 ± 0.05 V from that of the stack with no layer, for an unknown cause. So the zero of these shifts is unsure by about that much, and those from the blank were mostly more negative than the measured ones.", "threshold_shift_of_all_cells_V": {"mean": -0.524, "standard_error": 0.077, "cells": 128, "mean_from_the_stack_with_no_layer": -0.259}, "r2SCAN": {"vacuum_step_hafnia_less_silica_eV": -1.461, "slab_gap_eV": 4.063, "highest_filled_state_shares": {"Si": 0.0, "O": 0.94, "Hf": 0.01, "Dy": 0.03, "Sm": 0.01}, "lowest_empty_state_shares": {"Si": 0.0, "O": 0.4, "Hf": 0.6, "Dy": 0.0, "Sm": 0.0}, "threshold_shift_V": 0.042, "largest_force_left_eV_per_angstrom": 0.105, "dopants": {"Dy": {"effective_coordination_number": 5.01, "oxygen_bond_angstrom": 2.258, "share_of_its_oxygens_on_Si": 0.65, "share_of_its_oxygens_on_Hf": 0.41}, "Sm": {"effective_coordination_number": 5.78, "oxygen_bond_angstrom": 2.334, "share_of_its_oxygens_on_Si": 0.4, "share_of_its_oxygens_on_Hf": 0.7}}, "Si_O_Si_bridges": 40, "oxygens_on_one_Si": 16, "O_O_bonds": 0}, "structure_from_the_learned_potentials": {"cell_angstrom": [10.5, 10.5, 29.0], "elements": "Si O O Si Si Si Si O O Si Si O Si O O O O O O Si O O Si O O O O Si O Si O Si O O O O O O Si O O O Si O Si O Si Si O Si O Si Si O O Si O O O O O O O Si O Si O O O O O O O O O Hf Hf Hf O O O Hf O Hf O Hf O Hf Hf Hf O O O Hf O O Hf Hf O O Hf Hf O O O Hf O O Hf O O Hf O O O O O Hf Hf O O Hf O O Hf O O Hf Hf O O O O O O O O O O O Hf O O O O Dy Sm Dy O O Sm Sm Dy O O Sm O O O Dy O O O O", "tags": "00011000001101010111011001100101111101110100111110001101111001001010101012121222221222212211211211212121112211121121212211221222211121121121112211111111111111111111", "positions_angstrom": [[0.76, 0.581, 5.756], [4.452, 4.374, 7.922], [8.65, 3.185, 6.645], [5.341, 5.168, 14.26], [9.498, 4.32, 10.464], [4.683, 7.5, 6.455], [5.706, 1.906, 5.848], [0.191, 9.733, 6.462], [2.17, 0.05, 5.103], [8.631, 1.666, 6.056], [6.369, 7.491, 10.383], [4.747, 7.675, 10.24], [9.533, 9.768, 7.605], [10.048, 4.5, 15.449], [4.379, 6.017, 5.842], [0.41, 5.064, 10.844], [1.183, 1.844, 6.681], [1.336, 10.183, 11.593], [8.942, 6.83, 13.093], [8.351, 1.816, 11.77], [5.341, 3.475, 5.584], [5.588, 10.199, 9.284], [7.742, 5.929, 12.552], [3.704, 10.429, 7.358], [3.813, 7.754, 7.811], [3.139, 9.942, 13.705], [8.29, 5.05, 11.274], [9.352, 4.511, 7.249], [2.787, 3.875, 5.945], [1.014, 5.126, 15.313], [4.206, 8.718, 5.465], [9.984, 0.607, 14.03], [10.4, 9.81, 9.086], [9.432, 2.799, 11.004], [9.781, 9.57, 14.551], [7.29, 2.47, 12.754], [7.197, 1.58, 5.305], [5.473, 10.409, 11.944], [3.581, 3.443, 9.048], [6.52, 6.784, 11.835], [8.646, 0.603, 7.298], [3.604, 4.128, 10.473], [1.56, 3.396, 6.892], [2.054, 3.38, 8.438], [3.391, 7.746, 9.336], [1.125, 6.664, 14.845], [1.32, 6.417, 10.87], [2.224, 0.487, 12.804], [2.486, 9.077, 9.606], [7.62, 7.162, 7.604], [9.89, 1.242, 5.062], [4.726, 0.668, 8.388], [6.448, 10.321, 10.669], [6.937, 5.261, 13.824], [8.622, 8.436, 7.601], [0.997, 9.327, 10.215], [7.067, 6.792, 9.098], [3.981, 1.841, 9.258], [7.167, 6.976, 18.679], [9.582, 4.357, 8.845], [0.354, 4.46, 6.613], [0.446, 7.865, 10.849], [4.675, 0.869, 5.128], [4.265, 4.461, 6.297], [9.266, 0.743, 12.583], [3.661, 10.243, 5.733], [2.353, 6.527, 9.626], [8.454, 5.859, 7.02], [2.021, 4.096, 14.55], [5.608, 1.663, 7.465], [7.555, 0.989, 10.589], [6.298, 7.531, 6.717], [1.805, 9.795, 19.171], [6.558, 1.509, 23.935], [7.577, 1.712, 19.703], [5.12, 1.508, 22.409], [8.737, 3.27, 16.312], [10.375, 5.003, 22.405], [6.232, 10.257, 22.122], [9.003, 5.002, 23.873], [3.706, 6.763, 21.93], [10.37, 1.508, 22.406], [1.844, 5.289, 16.748], [5.117, 8.509, 22.415], [3.704, 10.261, 21.927], [7.705, 10.256, 23.507], [8.964, 3.248, 21.922], [3.766, 6.704, 19.822], [7.708, 6.756, 23.508], [7.708, 3.253, 23.505], [7.452, 4.574, 16.918], [2.156, 3.398, 18.312], [3.747, 8.513, 23.887], [1.137, 5.212, 18.697], [4.498, 6.428, 17.976], [8.958, 6.758, 21.923], [3.596, 10.364, 19.83], [8.747, 10.347, 19.642], [1.306, 8.508, 23.934], [10.184, 4.95, 20.211], [2.455, 6.758, 23.512], [8.863, 3.217, 19.855], [6.241, 3.256, 22.114], [10.061, 1.434, 20.237], [1.039, 0.973, 13.813], [3.603, 3.271, 19.803], [0.992, 3.256, 22.114], [6.564, 5.004, 23.935], [3.398, 10.386, 16.048], [4.6, 6.605, 13.986], [4.382, 0.18, 17.94], [2.457, 3.256, 23.508], [9.816, 3.136, 18.023], [2.002, 7.1, 18.908], [0.984, 6.758, 22.121], [4.54, 8.544, 20.266], [0.982, 10.259, 22.121], [8.77, 6.62, 19.684], [2.453, 10.259, 23.511], [8.999, 8.508, 23.878], [7.227, 10.106, 18.336], [6.062, 1.361, 18.359], [3.748, 1.508, 23.884], [3.713, 3.254, 21.926], [6.178, 5.252, 18.253], [6.233, 6.759, 22.124], [1.311, 5.005, 23.934], [10.369, 8.508, 22.407], [5.124, 5.005, 22.411], [10.123, 6.682, 18.172], [9.903, 10.182, 17.955], [9.641, 8.514, 20.109], [8.954, 10.258, 21.92], [5.014, 5.056, 20.218], [4.989, 1.458, 20.244], [6.559, 8.507, 23.938], [1.985, 8.782, 16.572], [7.256, 1.815, 16.79], [1.306, 1.511, 23.936], [7.636, 4.743, 19.702], [0.749, 8.527, 18.079], [4.889, 4.916, 15.823], [3.752, 5.007, 23.88], [8.998, 1.503, 23.88], [2.057, 1.286, 16.589], [5.2, 8.766, 13.596], [3.46, 6.933, 16.03], [7.954, 10.334, 16.061], [1.979, 6.365, 12.315], [2.498, 5.019, 20.155], [3.313, 3.211, 16.279], [0.221, 7.868, 13.369], [5.403, 1.641, 13.415], [2.496, 1.591, 20.048], [7.179, 8.875, 10.631], [1.002, 1.439, 18.441], [4.405, 1.524, 15.39], [4.961, 3.221, 18.197], [9.288, 1.519, 15.191], [2.809, 4.056, 12.421], [3.104, 1.777, 12.428], [4.542, 8.739, 15.679], [6.55, 10.223, 14.481], [4.722, 3.902, 13.431]]}, "structure_after_r2SCAN": {"cell_angstrom": [10.5, 10.5, 29.0], "elements": "Si O O Si Si Si Si O O Si Si O Si O O O O O O Si O O Si O O O O Si O Si O Si O O O O O O Si O O O Si O Si O Si Si O Si O Si Si O O Si O O O O O O O Si O Si O O O O O O O O O Hf Hf Hf O O O Hf O Hf O Hf O Hf Hf Hf O O O Hf O O Hf Hf O O Hf Hf O O O Hf O O Hf O O Hf O O O O O Hf Hf O O Hf O O Hf O O Hf Hf O O O O O O O O O O O Hf O O O O Dy Sm Dy O O Sm Sm Dy O O Sm O O O Dy O O O O", "tags": "00011000001101010111011001100101111101110100111110001101111001001010101012121222221222212211211211212121112211121121212211221222211121121121112211111111111111111111", "positions_angstrom": [[0.76, 0.581, 5.756], [4.452, 4.374, 7.922], [8.65, 3.185, 6.645], [5.317, 5.04, 14.235], [9.498, 4.235, 10.454], [4.683, 7.5, 6.455], [5.706, 1.906, 5.848], [0.191, 9.733, 6.462], [2.17, 0.05, 5.103], [8.631, 1.666, 6.056], [6.304, 7.396, 10.368], [4.683, 7.596, 10.247], [9.533, 9.768, 7.605], [9.811, 4.351, 15.131], [4.379, 6.017, 5.842], [0.419, 4.96, 10.86], [1.183, 1.844, 6.681], [1.237, 10.104, 11.538], [8.791, 6.824, 13.038], [8.288, 1.729, 11.706], [5.341, 3.475, 5.584], [5.575, 10.129, 9.219], [7.678, 5.822, 12.506], [3.704, 10.429, 7.358], [3.813, 7.754, 7.811], [3.018, 9.852, 13.582], [8.298, 4.963, 11.261], [9.352, 4.511, 7.249], [2.787, 3.875, 5.945], [0.768, 4.995, 15.111], [4.206, 8.718, 5.465], [9.884, 0.549, 13.964], [10.374, 9.798, 9.068], [9.383, 2.7, 10.942], [9.663, 9.536, 14.53], [7.228, 2.38, 12.696], [7.197, 1.58, 5.305], [5.33, 10.347, 11.849], [3.593, 3.435, 9.028], [6.426, 6.6, 11.765], [8.646, 0.603, 7.298], [3.667, 4.134, 10.439], [1.56, 3.396, 6.892], [2.054, 3.38, 8.438], [3.35, 7.674, 9.313], [0.933, 6.542, 14.69], [1.309, 6.333, 10.792], [2.124, 0.441, 12.716], [2.455, 9.004, 9.6], [7.62, 7.162, 7.604], [9.89, 1.242, 5.062], [4.726, 0.668, 8.388], [6.374, 10.237, 10.635], [6.893, 5.109, 13.764], [8.622, 8.436, 7.601], [0.955, 9.251, 10.161], [7.047, 6.767, 9.08], [3.984, 1.832, 9.259], [6.866, 6.802, 18.517], [9.582, 4.357, 8.845], [0.354, 4.46, 6.613], [0.4, 7.765, 10.731], [4.675, 0.869, 5.128], [4.265, 4.461, 6.297], [9.181, 0.631, 12.508], [3.661, 10.243, 5.733], [2.304, 6.444, 9.517], [8.454, 5.859, 7.02], [1.851, 4.045, 14.354], [5.608, 1.663, 7.465], [7.488, 0.895, 10.538], [6.298, 7.531, 6.717], [1.539, 9.575, 19.006], [6.25, 1.304, 23.75], [7.306, 1.52, 19.508], [4.812, 1.303, 22.224], [8.54, 3.195, 16.148], [10.068, 4.798, 22.22], [5.924, 10.052, 21.937], [8.695, 4.797, 23.688], [3.399, 6.558, 21.744], [10.062, 1.302, 22.221], [1.497, 5.093, 16.586], [4.81, 8.304, 22.23], [3.397, 10.056, 21.741], [7.398, 10.051, 23.322], [8.657, 3.043, 21.736], [3.457, 6.492, 19.654], [7.4, 6.55, 23.322], [7.401, 3.048, 23.32], [7.306, 4.522, 16.729], [1.979, 3.226, 18.108], [3.439, 8.308, 23.702], [0.834, 4.98, 18.529], [4.2, 6.256, 17.834], [8.65, 6.553, 21.737], [3.331, 10.159, 19.652], [8.476, 10.153, 19.458], [0.998, 8.303, 23.749], [9.886, 4.755, 20.052], [2.148, 6.553, 23.326], [8.581, 3.032, 19.675], [5.933, 3.051, 21.928], [9.766, 1.231, 20.047], [0.934, 0.914, 13.72], [3.365, 3.084, 19.615], [0.684, 3.05, 21.929], [6.256, 4.799, 23.75], [3.229, 10.217, 15.878], [4.532, 6.417, 13.842], [4.134, -0.023, 17.783], [2.149, 3.05, 23.323], [9.629, 3.094, 17.864], [1.699, 6.878, 18.73], [0.677, 6.552, 21.936], [4.246, 8.334, 20.095], [0.675, 10.054, 21.935], [8.472, 6.415, 19.488], [2.145, 10.054, 23.326], [8.691, 8.303, 23.692], [6.984, 9.94, 18.11], [5.819, 1.181, 18.153], [3.44, 1.303, 23.698], [3.406, 3.049, 21.74], [5.896, 5.087, 17.996], [5.925, 6.554, 21.938], [1.004, 4.8, 23.749], [10.062, 8.303, 22.222], [4.817, 4.8, 22.225], [9.826, 6.485, 17.986], [9.626, 9.959, 17.755], [9.355, 8.315, 19.926], [8.647, 10.053, 21.735], [4.72, 4.856, 20.041], [4.732, 1.253, 20.05], [6.251, 8.302, 23.752], [1.765, 8.645, 16.422], [7.096, 1.709, 16.643], [0.998, 1.306, 23.75], [7.342, 4.524, 19.456], [0.493, 8.316, 17.9], [4.886, 4.86, 15.811], [3.444, 4.802, 23.694], [8.691, 1.297, 23.695], [1.886, 1.14, 16.313], [5.084, 8.633, 13.446], [3.222, 6.773, 15.841], [7.834, 10.219, 15.94], [2.03, 6.34, 12.202], [2.197, 4.798, 19.988], [3.171, 3.069, 16.064], [0.12, 7.903, 13.236], [5.365, 1.485, 13.365], [2.244, 1.397, 19.861], [7.082, 8.78, 10.704], [0.75, 1.251, 18.192], [4.361, 1.303, 15.328], [4.772, 3.051, 18.02], [9.169, 1.45, 15.103], [2.833, 4.038, 12.357], [3.009, 1.731, 12.365], [4.386, 8.598, 15.486], [6.438, 10.075, 14.322], [4.648, 3.718, 13.531]]}, "notes_on_the_results": {"known_limit": "Where our DFT code holds a lanthanide's 4f shell in the core, it uses pslibrary's PAW files with an added f projector. That projector was set by agreement with VASP, so a repeat in VASP isn't wholly independent. "}, "run_times": ["melt and quench of 2 cells with the learned potential PET-MAD, 64 runs (164 atoms): 3,714 to 6,602 s each on 4 vCPUs (AMD EPYC).", "r²SCAN relaxation in our DFT code, 128 runs (164 atoms): 125 to 1,239 s each on 16 vCPUs (AMD EPYC, Intel Xeon).", "HSE06 single point in our DFT code, 4 runs (164 atoms): 522 to 854 s each on 16 vCPUs (AMD EPYC, Intel Xeon)."]}